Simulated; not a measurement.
{"formula": "WCrAl", "space_group": "Pnma", "property": "altermagnetism and spin splitting", "method": {"name": "r²SCAN", "program": "dft", "known_error": "Its classing of a given order agreed with a second analysis for all 137 antiferromagnets in our tests, so it is as sure as the calculated order and structure."}, "notes": ["The values leave out spin–orbit coupling.", "The remaining notes are on the crystal's structure and ground state.", "r²SCAN puts the magnetic metals Cr, Fe and Co too low in energy beside many of their compounds, so one that has been made can seem unstable, most of all where that element is among its competing phases.", "r²SCAN can give a metal moments that are too large, or that the real one lacks, and can choose the wrong order."], "structure": {"cell": {"a": 5.992, "b": 3.132, "c": 9.087}, "sites": [["W", "4c", 0.1195, 0.25, 0.0891], ["Cr", "4c", 0.1244, 0.25, 0.7468], ["Al", "4c", 0.1288, 0.25, 0.4105]], "relaxed_in": "r²SCAN", "starting_structure": "a calculated one from the Alexandria database"}, "values": {"is_altermagnet": false, "largest_spin_moment_within_a_sphere_μB": 1.71, "best_other_order_less_best_altermagnet_meV_per_magnetic_atom": -208}, "ground_state": {"method": "r²SCAN", "program": "dft", "energy_above_hull_meV_per_atom": 123, "magnetic_order": "antiferromagnetic"}, "notes_on_the_results": {"notes": ["In the calculated order, spins are parallel out to 4.33 Å, and opposed in all of the Cr–Cr pairs at 4.98 Å and in all at 5.04 Å. The real crystal's pattern can be another.", "It isn't an altermagnet, since an inversion takes one spin's atoms to the other's, which makes the two spins' bands the same at every k-point. Of the orders that were searched, the best altermagnet lies 208 meV per Cr higher. That compares the best order of each sort on the structure and k-points of the search's rougher runs, and so leaves out what each gains by relaxing."]}}